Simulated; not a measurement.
{"formula": "U4PuO10", "space_group": "R-3m", "property": "magnetic ordering temperature, exchange couplings and magnons", "method": {"name": "r²SCAN linear response, with a classical Monte Carlo", "program": "The DFT code and UppASD 6.0.2", "known_error": "Our tests had too few crystals with such spins to give its error, but a weak ferromagnet's temperature can be over ten times too high."}, "notes": ["These values belong to the calculated collinear order, which may well not be the real one, and another order would have others.", "Because of the f moments of Pu and U, none of the figures below is given as a value.", "The spins are turned slightly, with all the electrons free to relax, and the energy is mapped on E = −Σ J e·e over pairs of unit vectors, so a positive J favours parallel spins.", "The response is on a k-mesh of 507 points, with 162 empty bands and a smearing of 0.1 eV.", "The response leaves out the U with which the crystal was relaxed.", "The Curie–Weiss temperature is much rougher than an ordering temperature, and can have the wrong sign where couplings compete.", "An element's sites are numbered as they come in the structure.", "The remaining notes are on the crystal's structure and ground state.", "The ground state's moments on uranium and plutonium are the spins alone, without the orbital moments that spin–orbit coupling brings. The real moments on uranium and plutonium, and their order, may be quite different, or they may vanish.", "r²SCAN+U can choose the wrong magnetic order, or give one to a crystal that really has none."], "caution": "Some of these results are doubtful; see the notes after them.", "structure": {"cell": {"a": 3.896, "c": 46.576}, "sites": [["U", "6c", 0, 0, 0.2002], ["U", "6c", 0, 0, 0.3996], ["Pu", "3a", 0, 0, 0], ["O", "6c", 0, 0, 0.0511], ["O", "6c", 0, 0, 0.1502], ["O", "6c", 0, 0, 0.2498], ["O", "6c", 0, 0, 0.3511], ["O", "6c", 0, 0, 0.4497]], "relaxed_in": "r²SCAN+U (U = 1 eV on uranium and 1 eV on Pu)", "starting_structure": "a calculated one from the Alexandria database"}, "values": {"curie_temperature_K": null}, "ground_state": {"method": "r²SCAN+U", "program": "dft", "energy_above_hull_meV_per_atom": 13, "magnetic_order": "ferromagnetic", "kind_of_order_is_decided_in_this_method": false}, "notes_on_the_results": {"notes": ["An oxide or a halide without a gap is often a false metal, whose couplings can be far from the real crystal's.", "In this calculation it is a metal. Its spins are U1 1.97, U2 1.80 and Pu 4.48 μB, with what they induce around them. Spin–orbit coupling is left out, and the functional describes the f moments of Pu and U badly, so what follows may be far from the truth.", "The chief couplings in meV, each with the first atom's number of such neighbours: U2–Pu +4.8 (2 at 3.82 Å), +3.4 (1 at 3.82 Å); U1–U2 +4.1 to +5.8 (3 at 3.84 Å); U1–U1 +6.1 (2 at 3.85 Å), +2.8 (1 at 3.85 Å), −5.8 (2 at 3.90 Å), +2.4 (4 at 3.90 Å); U2–U2 +7.2 (4 at 3.90 Å), +2.2 (2 at 3.90 Å); Pu–Pu +12.1 (2 at 3.90 Å), +0.8 (4 at 3.90 Å).", "All of one atom's couplings add up to: U1 +28.8, U2 +63.1, Pu +57.9 meV. The model fades them out between 7 and 14 Å, and each sum is of the faded ones, though the chief couplings are given whole. Pairs that the crystal's symmetry relates have different couplings in this order, which no Heisenberg model on a rigid lattice would give. One cause may be that the order strains the cell, so that the pairs' lengths differ from those listed by up to 0.03 Å. The couplings are therefore averaged for all but the magnons, and then add up to: U1 +28.8, U2 +63.1, Pu +57.9 meV.", "In the model this order is stable against every small turn, so no spiral, canting or other order lies lower.", "In a classical Monte Carlo (UppASD) it orders at 161 K, against 213 K in mean field. Near its ordering temperature its more weakly coupled spins have lost most of their order, which loosens the ties among the rest. So that temperature is from a second Monte Carlo, on a larger sample that is shaped for the stiffness left there. It is only an estimate, and may be the temperature at which the order spreads across one of that sample's layers. The Curie–Weiss temperature is +179 K.", "Magnons, by UppASD's linear spin-wave theory without anisotropy: their band is 98 meV wide, and the stiffness D of ħω = Dq² is 99 meV Å², the geometric mean of three principal values that run from 58 to 140. That is an exchange stiffness A of 2.3 pJ/m. The higher magnons would be broadened by the electrons' spin flips.", "The remaining notes are on the crystal's structure and ground state.", "The magnetic order is undecided, since the lowest states are too close to rank with confidence.", "An order of the f orbitals strains the crystal by up to 0.4% and shifts atoms by up to 0.04 Å, which is averaged out in the structure that is given.", "The crystal comes out as a metal with its U, which suits insulators: a U favours moments, and an order of charges or orbitals that would open a gap can be missed."]}, "run_times": {"this_property": ["r²SCAN single point (15 atoms, 80 k-points, spin-polarised, light settings): 5.4 min on 4 vCPUs (Intel Xeon).", "r²SCAN single point with exchange couplings (15 atoms, 507 k-points, spin-polarised): 2.6 h on 32 vCPUs (Intel Xeon).", "UppASD, classical Heisenberg Monte Carlo temperature scan with the model's ground state and spin waves (5 spins and 736 couplings per cell, supercells of some thousands of spins): 29 s on 16 vCPUs (AMD EPYC).", "UppASD, classical Heisenberg Monte Carlo temperature scan on a larger sample (a supercell of some tens of thousands of spins): 2.5 min on 16 vCPUs (AMD EPYC).", "Together these used 85 vCPU-hours."]}}